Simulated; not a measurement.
{"formula": "Ag4ZnIn", "space_group": "C2/m", "property": "electric field gradients and quadrupole couplings", "method": {"name": "r²SCAN", "program": "dft", "known_error": "In our tests on 74 crystals, 83 quadrupole couplings of various elements lay typically 10% from the measured ones, and within 25% four times in five, though small ones can be far off."}, "notes": ["The gradients are for atoms at rest. Vzz is the tensor's principal value of largest size. A coupling is the size of eQVzz/h, for the isotope's tabulated quadrupole moment Q (Stone, IAEA, INDC(NDS)-0833, 2021). A site's number counts its element's sites in the structure's order.", "Spin–orbit coupling is left out, which can move the gradients at and beside In. In our tests it moved some heavy elements' by next to nothing, and Bi's in Bi₂Se₃ by over half."], "caution": "Some of these results are doubtful; see the notes after them.", "values": {"sites": {"Ag1": {"Vzz_1e21_V_per_m2": -1.75, "asymmetry": 0.98}, "Ag2": {"Vzz_1e21_V_per_m2": -1.35, "asymmetry": 0.23}, "Zn": {"Vzz_1e21_V_per_m2": 2.93, "asymmetry": 0.06, "isotope": "67Zn", "quadrupole_coupling_size_MHz": 8.63, "highest_NQR_line_MHz": 2.59}, "In": {"Vzz_1e21_V_per_m2": 5.07, "asymmetry": 0.21, "Vzz_axis": "along c (towards a neighbouring Zn)", "isotope": "115In", "quadrupole_coupling_size_MHz": 94.6, "highest_NQR_line_MHz": 15.7}}}, "structure": {"cell": {"a": 9.753, "b": 4.549, "c": 5.762, "beta": 124.52}, "sites": [["Ag", "4i", 0.3184, 0, 0.1775], ["Ag", "4i", 0.3475, 0, 0.703], ["Zn", "2a", 0, 0, 0], ["In", "2c", 0, 0, 0.5]], "relaxed_in": "r²SCAN", "starting_structure": "a calculated one from the Alexandria database"}, "ground_state": {"method": "r²SCAN", "program": "dft", "energy_above_hull_meV_per_atom": 30, "magnetic_order": "none"}, "notes_on_the_results": {"notes": ["At In, a coarser mesh of k-points changes the gradient by 6%.", "By Löwdin's projections, In's p orbital along the axis of Vzz holds 0.98 electrons, and the two across it 0.98 each on average. These counts move charge from anions to cations, so they compare only between sites with like neighbours, and to about 0.03 electron. In our tests an imbalance of under 0.2 electron followed the gradient poorly.", "At Ag1, Ag2 and Zn, a coarser mesh of k-points may change the gradient by up to a quarter, or by 0.04 × 10²¹ V/m² where it is small.", "Where the asymmetry is near 1, Vzz's sign and axis say little.", "The remaining notes are on the crystal's structure and ground state.", "The crystal's relaxation began in space group P-1 with 6 atoms in the primitive cell, and ended within 0.03 Å of the higher symmetry of space group C2/m."]}, "run_times": {"this_property": ["r²SCAN single point with electric field gradients, 2 runs (6 atoms): 31 s (1,848 k-points) and 60 s (4,050 k-points) on 16 vCPUs (AMD EPYC).", "r²SCAN single point (6 atoms, 891 k-points): 23 s on 16 vCPUs (AMD EPYC).", "Together these used 30 vCPU-minutes."]}}